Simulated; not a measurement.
{"film": "amorphous Ga–Zn oxide (Ga:Zn = 1:2)", "defect": "one N in place of an O", "series": "N atoms in place of O in amorphous Ga–Zn oxide (Ga:Zn = 1:2), from site to site", "method": "Plane-wave PAW DFT in our DFT code, at the one k-point (¼, ¼, ¼) and at the film's own fixed lattice. r²SCAN found the structures, with the middle of a smooth cutoff at 330 eV in the searches and then at 540 eV. HSE06, DD-PBE0 and HISS are single points at those structures, at 510 eV. DD-PBE0 has 1/ε∞ = 0.302 of exact exchange, by the film's calculated ε∞, and HISS is a double range-separated hybrid. An even number of electrons was relaxed without spin, and then tested for a lower magnetic state in r²SCAN, but not in the hybrids. \"HSE06, relaxed\" is no single point, but has each structure converged again in HSE06. At each charge DFT relaxed starting structures about the site. Where a first round of those gave a form of the wanted sort, with an even number of electrons, a learned potential proposed more. The lowest form of that sort was taken, which needn't be the lowest in the cell. Where hops were searched, it then settled, step by step, into any lower minimum that it reaches with its charge kept, either over less than 0.2 eV or, if that minimum is no hop away, by a way no higher than its lowest hop. The film wasn't annealed about it. At −1 it's the ion N³⁻ at the chosen O's site, or within 2.5 Å of it. At 0 that N has one hole, and at +1 it's bonded to a neighbouring O, wherever the two then lie. A lone N with two holes, or one that is bonded to several O, wasn't searched. A single hole counts as trapped if two atoms have at least 0.45 of its spin in r²SCAN, by Hirshfeld's moments. r²SCAN tends to spread a hole, and to distort the film too little about it. It may find none where a hybrid would, and the hybrids' single points may bind one too weakly. That, or a missed form, would make the correlation energy U too low. A formation energy has the Fermi level at the same method's conduction edge, counts N from ½N₂ and O from ½O₂ at rest, and has Kumagai and Oba's correction for a charge's images. A level (q/q′) is the Fermi level at which those charges' lowest forms tie. Unless they say otherwise, levels are counted from the same method's conduction edge in the perfect cell, with its atoms at rest, so a positive one is in the band. The valence edge is that cell's highest filled level, and a level under it means that the holes would rather be in the band. Two charges' forms may lie at different places, and what is calculated from both then includes the energy of that move. The edges are from a 2×2×2 mesh through Γ. Electrons that spread over more than a quarter of the atoms are the band's, and give no value. Atoms' charges and spins, lengths and harmonic wavenumbers are r²SCAN's, the last with all but the defect's own atoms held. A free energy adds the ideal gases, those atoms' modes and an O₂'s spin states, less the chosen O's three modes for each O of the film that those atoms include or replace, and no other change in the film's vibrations or edges. To see whether the glass itself had relaxed, each of r²SCAN's forms was undone and relaxed, which can miss a gain. A form one hop away wasn't, and may include one. It's the end of a hop that was recorded, and others may end lower. In, Ga and Zn count as bonded to O, F or N within 2.65, 2.35 and 2.5 Å, and to Cl within 0.35 more. Two anions are bonded within 2.1 Å, or 2.3 with Cl. A metal's count of O leaves out an added O₂. Its bond to O is broken or made if it passes that length by 0.15 Å on both sides. Coordinates are in Å from the middle of the defect's anions, or from the O that has most of a lone hole, as are a form's distances to the chosen site and to other forms. The film's change leaves out any atom that is added or taken out, with its bonds.", "film's_making": "The film is modelled by 7 cubic, periodic and stoichiometric cells of 156 atoms, with no surface and no hydrogen of their own. A learned potential cooled each from a melt, at 30 K/ps from 1,900 to 700 K, at no pressure. Most compositions were cooled more slowly, but those like this one then tend to crystallise. 1 more of this film's cells was dropped for beginning to crystallise. r²SCAN relaxed the cells to zero pressure, though a cube keeps a shear stress of about 1 GPa, and aged them: it put a vacancy (neutral, and +2) or a proton at each O, or a hydride beside each metal atom, relaxed, undid that and relaxed again, and kept any form that was over 0.04 eV lower with no O–O or metal–metal bond. A wider search can still find lower ones. A sputtered or ALD film isn't made so, and its structure may differ.", "known_errors": "At 30 sites of ten such defects in three compositions, r²SCAN's search was repeated with up to twice the starts and other random shakes. Of their 55 forms, 51 kept their energy within 0.05 eV. The other four differed by 0.3 to 0.5 eV (20 to 35% of r²SCAN's mean gap), two each way, so a search can miss a lower form. In cells four times as large, relaxed again in r²SCAN at the lower cutoff and with no new search, 55 formation energies moved by 0.13 eV, and 39 levels by 0.12 (root mean squares; both about 9% of that gap). Those of charged added O, of two holes and of two trapped electrons moved by up to 0.5. At the same structures, 16 r²SCAN levels differed in VASP by 0.04 eV, and 47 formation energies by 0.08 (root mean squares; 3 and 6% of that gap). From each method's conduction edge, 27 two-electron levels of added O, and of N, F or Cl in an O's place, lay on average 0.60 eV higher in r²SCAN than in the RPA with G₀W₀'s edge, and 0.42 higher in HSE06 (20 and 14% of G₀W₀'s gap). DD-PBE0's and HISS's differed from the RPA's by 2 and 4% of it (root mean squares).", "lab_check": "No energy or level of this defect in an amorphous film was compared with a measurement, so those and their trends with composition are unchecked. In crystals, the enthalpies of making Zn₃N₂, GaN and InN from their metals' oxides and N₂, with O₂ given off, were compared with measured ones, at 298 K and with r²SCAN's harmonic modes. HSE06's were 8% too low (0.39 eV for each N; a root mean square), which misses our bar of 0.2 eV, DD-PBE0's 8%, r²SCAN's 6% and HISS's 3%. HSE06's changes between metals were off by 22% of the measured changes, within our bar of 50%. In crystalline ZnO, the (0/−1) level's depth under the conduction edge was compared with a measured optical threshold. HSE06's was 45% too shallow (0.95 eV), which misses our bar of 0.3 eV, r²SCAN's 72%, DD-PBE0's 30% and HISS's 27%, though a threshold can overstate a level's depth. There HSE06 puts most of the neutral form's hole on N, as is observed. The level's change between oxides is unchecked. HSE06's gap of amorphous InGaZnO₄ is 21% under measured ones, and DD-PBE0's and HISS's are 8 to 9% over.", "cell": {"atoms": "Ga24 Zn48 O84", "side_Å": 12.62, "film's_density_g/cm³": 5.14}, "site": "cell 7, site 107 (GaZn3), an O that was chosen at random, apart from its cell's others", "that_O_in_the_perfect_film": {"its_metals_(and_how_many_O_each_has)": "Ga at 1.85 Å (4 O), Zn at 2.01 Å (4 O), Zn at 2.01 Å (4 O), Zn at 2.10 Å (4 O)", "Bader_charge_e": -1.31, "electron's_potential_energy_over_the_mean_at_O_eV": -0.3, "atoms_within_3.5_Å_of_it_xyz": "O 0.00 0.00 0.00; Ga -1.57 0.30 0.94; Zn 1.66 0.98 0.55; Zn 0.92 -1.73 0.47; Zn -0.96 0.45 -1.81; O -2.63 0.52 -0.60; O 2.71 -0.84 0.63; O 1.39 0.96 2.48; O -1.51 1.99 1.73; O 0.40 -2.93 -0.84; O -2.28 -1.25 1.67; O -0.44 -0.98 -3.04; O 1.71 2.74 -0.22; O -0.03 1.76 -2.79; O 0.63 -2.45 2.26; Ga -0.71 -2.57 -2.24"}, "cell's_gap_eV": {"r²SCAN": 1.58, "HSE06": 2.79, "DD-PBE0": 4.0, "HISS": 3.7, "HSE06, relaxed": 2.82}, "calculated_static_permittivity_in_the_correction": 10.6, "charges": [{"charge": "+1", "starting_structures": "33, of which 2 shared their charge with a band, or had no bond to hold it", "it_is": "N bonded to an O", "bonds": ["O–N at 1.562 Å"], "its_anions": [{"atom": "O", "its_metals_(and_how_many_O_each_has)": "Zn at 1.98 Å (4 O), Zn at 2.02 Å (4 O), Zn at 2.18 Å (3 O)", "Bader_charge_e": -0.91}, {"atom": "N", "its_metals_(and_how_many_O_each_has)": "Ga at 1.86 Å (3 O), Zn at 1.96 Å (3 O), Zn at 1.96 Å (3 O)", "Bader_charge_e": -0.95}], "from_the_chosen_site_Å": 1.45, "film's_change": {"furthest_move": "O by 0.82 Å", "move_over_0.5_Å": "2 O and 5 Zn", "bonds_broken": "2 Zn–O", "bonds_made": "3 Zn–O"}, "atoms_within_3.5_Å_xyz": "O 0.33 0.27 0.65; N -0.33 -0.27 -0.65; Zn 1.35 0.54 -1.26; Ga -2.15 -0.06 -0.35; Zn 0.37 -2.10 -0.79; Zn -0.48 1.98 1.27; Zn 0.70 -1.26 1.92; O 2.27 -1.17 -0.88; O -2.20 1.68 0.39; O 0.13 -2.91 0.97; O 1.20 2.38 -1.60; O -2.88 -1.61 0.40; O -0.73 -0.97 3.11", "its_own_atoms'_wavenumbers_cm⁻¹": [800, 698, 512, 471, 304, 245], "highest_filled_Kohn–Sham_level,_where_it's_over_the_valence_edge_and_lies_at_the_defect,_from_the_conduction_edge_eV": {"r²SCAN": -1.42, "HSE06": -2.56, "DD-PBE0": -3.76, "HISS": -3.45, "HSE06, relaxed": -2.46}, "formation_energy_eV": {"r²SCAN": 6.07, "HSE06": 6.34, "DD-PBE0": 6.92, "HISS": 7.01, "HSE06, relaxed": 6.32}, "of_which_the_images'_correction_in_r²SCAN_eV": 0.08, "to_add_for_a_free_energy_eV": {"against": "1 bar of N₂ and 0.2 bar of O₂"}}, {"charge": "0", "starting_structures": "8, of which 1 shared their charge with a band, or had no bond to hold it", "its_anions": [{"atom": "N", "its_metals_(and_how_many_O_each_has)": "Zn at 1.87 Å (2 O), Ga at 1.90 Å (3 O), Zn at 2.02 Å (3 O), Zn at 2.05 Å (3 O)", "Bader_charge_e": -1.29, "spin": 0.53}], "atoms_with_at_least_0.1_of_the_hole's_spin": [{"atom": "N", "its_metals_(and_how_many_O_each_has)": "Zn at 1.87 Å (2 O), Ga at 1.90 Å (3 O), Zn at 2.02 Å (3 O), Zn at 2.05 Å (3 O)", "Bader_charge_e": -1.29, "spin": 0.53, "is_the_defect's_own_atom": true}], "from_the_chosen_site_Å": 0.05, "film's_change": {"furthest_move": "Zn by 0.84 Å", "move_over_0.5_Å": "1 Zn and 1 O", "bonds_broken": "1 Zn–O"}, "atoms_within_3.5_Å_xyz": "N 0.00 0.00 0.00; Zn -0.16 0.43 -1.81; Ga -1.67 0.28 0.86; Zn 0.90 -1.72 0.53; Zn 1.70 0.97 0.61; O 2.70 -0.84 0.66; O 0.34 -2.86 -0.82; O 1.34 0.96 2.50; O -2.95 0.39 -0.46; O -1.59 1.98 1.70; O -2.32 -1.24 1.73; O 1.65 2.73 -0.17; O -0.32 -0.98 -3.07; O 0.61 -2.48 2.30; Ga -0.79 -2.52 -2.22; O 0.15 1.87 -2.90", "formation_energy_eV": {"r²SCAN": 4.64, "HSE06": 4.89, "DD-PBE0": 4.94, "HISS": 5.0, "HSE06, relaxed": 4.87}}, {"charge": "−1", "starting_structures": "21", "it_is": "a nitride ion", "its_anions": [{"atom": "N", "its_metals_(and_how_many_O_each_has)": "Ga at 1.85 Å (3 O), Zn at 1.87 Å (2 O), Zn at 1.94 Å (3 O), Zn at 1.95 Å (3 O)", "Bader_charge_e": -1.57}], "from_the_chosen_site_Å": 0.07, "film's_change": {"furthest_move": "Zn by 0.88 Å", "move_over_0.5_Å": "1 Zn", "bonds_broken": "1 Zn–O"}, "atoms_within_3.5_Å_xyz": "N 0.00 0.00 0.00; Ga -1.62 0.32 0.82; Zn -0.15 0.39 -1.82; Zn 1.53 1.00 0.64; Zn 0.79 -1.71 0.49; O 2.67 -0.91 0.72; O -2.94 0.44 -0.49; O 1.36 0.98 2.57; O -1.62 2.00 1.73; O 0.34 -2.99 -0.79; O -2.37 -1.21 1.69; O 1.61 2.80 -0.12; O -0.30 -1.05 -3.08; O 0.55 -2.50 2.30; Ga -0.76 -2.56 -2.19; O 0.17 1.85 -2.93", "its_own_atoms'_wavenumbers_cm⁻¹": [711, 649, 509], "highest_filled_Kohn–Sham_level,_where_it's_over_the_valence_edge_and_lies_at_the_defect,_from_the_conduction_edge_eV": {"r²SCAN": -1.06, "HSE06": -2.17, "DD-PBE0": -3.35, "HISS": -2.95, "HSE06, relaxed": -2.19}, "formation_energy_eV": {"r²SCAN": 3.45, "HSE06": 3.14, "DD-PBE0": 2.66, "HISS": 2.87, "HSE06, relaxed": 3.13}, "of_which_the_images'_correction_in_r²SCAN_eV": 0.14, "to_add_for_a_free_energy_eV": {"against": "1 bar of N₂ and 0.2 bar of O₂", "100 °C": -0.04}}], "between_the_charges'_forms_in_r²SCAN_Å": {"+1 and 0": 1.5, "+1 and −1": 1.5, "0 and −1": 0.0}, "levels_from_the_conduction_edge_eV": {"(+1/−1)": {"r²SCAN": -1.31, "HSE06": -1.6, "DD-PBE0": -2.13, "HISS": -2.07, "HSE06, relaxed": -1.59}, "(+1/0)": {"r²SCAN": -1.43, "HSE06": -1.45, "DD-PBE0": -1.99, "HISS": -2.01, "HSE06, relaxed": -1.45}, "(0/−1)": {"r²SCAN": -1.19, "HSE06": -1.74, "DD-PBE0": -2.28, "HISS": -2.13, "HSE06, relaxed": -1.73}}, "those_levels_over_the_valence_edge_eV": {"(+1/−1)": {"r²SCAN": 0.27, "HSE06": 1.19, "DD-PBE0": 1.87, "HISS": 1.63, "HSE06, relaxed": 1.22}, "(+1/0)": {"r²SCAN": 0.15, "HSE06": 1.34, "DD-PBE0": 2.02, "HISS": 1.69, "HSE06, relaxed": 1.36}, "(0/−1)": {"r²SCAN": 0.39, "HSE06": 1.05, "DD-PBE0": 1.73, "HISS": 1.56, "HSE06, relaxed": 1.08}}, "correlation_energy_U,_the_second_electron's_level_less_the_first's_eV": {"r²SCAN": 0.24, "HSE06": -0.29, "DD-PBE0": -0.29, "HISS": -0.12, "HSE06, relaxed": -0.28}, "stablest_of_these_charges_at_the_conduction_edge,_before_any_hop": {"r²SCAN": "−1", "HSE06": "−1", "DD-PBE0": "−1", "HISS": "−1", "HSE06, relaxed": "−1"}, "those_methods_agree_on_it": true, "note_on_the_runs": "A run of rough relaxations has up to four, with the time of all and the steps of the longest.", "run_times": ["rough r²SCAN relaxations of a search, in our DFT code, 32 runs (156 atoms): 78 to 3,085 s each on 4 vCPUs (AMD EPYC, Intel Xeon).", "relaxations with a learned potential, and not DFT, 2 runs (156 atoms): 5 to 6 s each on one shared H100.", "r²SCAN relaxation and single point, in our DFT code, 3 runs (156 atoms): 178 to 548 s each on 8 vCPUs (AMD EPYC, Intel Xeon).", "single points in HSE06, DD-PBE0, HISS, with the search for lower states, in our DFT code, 3 runs (156 atoms): 40 to 94 s each on one H100.", "HSE06 relaxation and single point, in our DFT code, 3 runs (156 atoms): 21 to 41 s each on one H100.", "r²SCAN force constants by finite differences, in our DFT code, 3 runs (156 atoms): 389 to 672 s each on 8 vCPUs (Intel Xeon).", "the molecule N₂ in each method, with its modes, in our DFT code (2 atoms): 148 s on 8 vCPUs (AMD EPYC).", "the molecule O₂ in each method, in our DFT code (2 atoms): 43 s on one H200.", "rough r²SCAN relaxations of a search, in our DFT code (156 atoms): 7 s on one H200.", "r²SCAN relaxation and single point, in our DFT code (156 atoms): 10 s on one H200.", "single points in HSE06, DD-PBE0, HISS, with the search for lower states, in our DFT code (156 atoms): 34 s on one H200.", "HSE06 relaxation and single point, in our DFT code (156 atoms): 20 s on one H200.", "single points in r²SCAN, HSE06, DD-PBE0, HISS, with the search for lower states, in our DFT code (156 atoms): 102 s on one H200.", "single points in HSE06, with the search for lower states, in our DFT code (156 atoms): 30 s on one H200."]}